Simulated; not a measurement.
{"formula": "TlBeBr3", "space_group": "C2/m", "property": "relaxed structure and formation energy", "method": {"name": "r²SCAN+rVV10", "program": "our DFT code"}, "notes": ["The values with spin–orbit coupling rest on a further run, with no atom moved. All the others leave it out. In our tests on six compounds, our DFT code and VASP differed by 0.01 eV per atom on average in the coupling's effect on the formation energy.", "The hull is built from a list of measured and predicted phases of these elements, in the same method. Most of those were relaxed by a learned potential and then loosely by DFT, which in a few left the potential's cell as it was.", "Without spin–orbit coupling, which lowers free atoms of Tl, Pb, Bi and Po, the cohesive energy is too high.", "A label such as Br1 counts that element's sites, in the structure's order.", "The formation energy is relative to hcp Tl, hcp Be and solid Br₂.", "Our list of phases has no other structure of this formula, so none was compared.", "Without spin–orbit coupling, the gap in r²SCAN+rVV10 of a halide of Tl or Pb is typically about 10% too narrow.", "With spin–orbit coupling a gap in r²SCAN+rVV10 is usually too narrow, so it needn't be nearer the real one than the gap without."], "structure": {"cell": {"a": 11.22, "b": 9.232, "c": 5.424, "beta": 92.95}, "sites": [["Tl", "4i", 0.1716, 0, 0.7722], ["Be", "4g", 0, 0.3436, 0], ["Br", "4i", 0.3958, 0, 0.2165], ["Br", "8j", 0.1167, 0.2158, 0.2371]], "relaxed_in": "r²SCAN+rVV10", "before_relaxation": {"source": "a calculated one from the Alexandria database", "space_group": "C2/m", "cell": {"a": 11.466, "b": 9.469, "c": 6.526, "beta": 96.46}, "sites": [["Tl", "4i", 0.1653, 0, 0.8352], ["Be", "4g", 0, 0.3451, 0], ["Br", "4i", 0.4036, 0, 0.1809], ["Br", "8j", 0.1164, 0.2188, 0.2073]]}}, "values": {"formation_energy_eV_per_atom": -1.09, "energy_above_hull_meV_per_atom": 0, "cohesive_energy_eV_per_atom": 3.23, "band_gap_eV": 3.85, "gap_is_direct": false, "least_direct_gap_eV": 3.95, "density_g_per_cm3": 5.36, "volume_Å3_per_atom": 28.06, "magnetic_order": "none", "formation_energy_with_spin_orbit_eV_per_atom": -1.051, "band_gap_with_spin_orbit_eV": 3.48, "least_direct_gap_with_spin_orbit_eV": 3.57, "dimensions_of_bonding": 3, "is_polar": false, "nearest_neighbours_Å": {"Be–Br": 2.14, "Tl–Br": 3.3}, "neighbours": {"Tl": "9 Br at 3.30 to 3.80 Å [1 more Br at 4.02 Å]", "Be": "4 Br (2 at 2.14 and 2 at 2.23 Å) [BeBr₄ tetrahedron, angles 99 to 113°]", "Br1": "2 Be at 2.23 Å (81° apart) and 1 Tl at 3.39 Å", "Br2": "1 Be at 2.14 Å and 4 Tl at 3.30 to 3.80 Å"}, "shortest_distances_of_other_pairs_Å": {"Be–Be": 2.89, "Tl–Be": 3.94}, "lowest_mixture_of_other_formulas": [{"formula": "Tl2BeBr4", "space_group": "P2_1/m", "share_of_atoms": 0.7, "formation_energy_eV_per_atom": -1.071, "structure_is_by_analogy": true}, {"formula": "BeBr2", "space_group": "Ibam", "share_of_atoms": 0.3, "formation_energy_eV_per_atom": -1.137, "structure_is_from": "the Materials Project"}], "energy_above_that_mixture_meV_per_atom": 0}, "notes_on_the_results": {"notes": ["DFT reaches this structure both by itself and after a learned potential has taken the relaxation's first steps. No distortion of lower symmetry was looked for, except any that an order of spins or orbitals brings, so the crystal may be unstable against one.", "Through its 9 Br, Tl shares faces with 2 Tl, edges with 6 Tl and 4 Be, and corners with 4 Tl and 2 Be. Through its 4 Br, Be shares edges with 4 Tl and 1 Be, and corners with 2 Tl.", "The crystal's strongest bonds, judged by their lengths, formed layers before its relaxation, and now form a three-dimensional network. A bond that joins them, Tl–Br, has shortened from 4.57 to 3.55 Å.", "No moments survive from a start with parallel spins.", "The band gap is indirect, from a point near k = (0.08, 0.5, 0.42) to the zone-boundary point k = (1, 0, 0). The least direct gap lies at the zone-boundary point k = (1, 0, 0). Here k is in the reciprocal axes of the conventional cell."], "on_the_method": {"known_error": "On compounds with a large volume per atom in our tests, it missed measured formation enthalpies by 0.06 eV per atom and volumes by 1.7% on average. Its competing phases and elements may have used any of our builds. Put on one zero, their energies agreed within 0.13 meV per atom in nine of ten, but about one magnetic run in fifty ended in another state."}}, "run_times": {"relaxation_and_ground_state": ["The learned potential PET-MAD, first guess at the structure, which DFT may not use (10 atoms): 16 s on 4 vCPUs (Intel Xeon).", "Our DFT code, r²SCAN+rVV10 single point, 3 runs (10 atoms): from 4 s (24 k-points) to 14 s (30 k-points, spin-polarised) on 4 vCPUs (AMD EPYC), summing to 29 s.", "Our DFT code, r²SCAN+rVV10 relaxation, 3 runs (10 atoms): from 7 s (24 k-points, 6 steps) to 11 s (30 k-points, 8 steps) on 16 vCPUs (AMD EPYC), summing to 26 s.", "Our DFT code, r²SCAN+rVV10 relaxation (10 atoms, 24 k-points, 5 steps): 9 s on 4 vCPUs (AMD EPYC).", "Our DFT code, r²SCAN+rVV10 single point with band energies (10 atoms, 30 k-points, bands at 78 k-points): 6 s on 16 vCPUs (AMD EPYC).", "Our DFT code, r²SCAN+rVV10 single point with band energies (10 atoms, 30 k-points, bands at 20 k-points): 7 s on 4 vCPUs (AMD EPYC).", "Our DFT code, r²SCAN+rVV10+SOC single point with band energies, 2 runs (10 atoms, 24 k-points): 6 s (bands at 13 k-points) and 10 s (with a search for the band edges over many further k-points) on 16 vCPUs (AMD EPYC).", "Together these used 17 vCPU-minutes."]}}